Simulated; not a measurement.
{"formula": "LuPt2Si", "space_group": "Pnma", "property": "relaxed structure and formation energy", "method": {"name": "r²SCAN", "program": "our DFT code", "known_error": "On alloys and other crystals with few anions or none in our tests, it missed measured formation enthalpies by 0.05 eV per atom and volumes by 1.5% on average. Its competing phases and elements may have used any of our builds. Put on one zero, their energies agreed within 0.13 meV per atom in nine of ten, but about one magnetic run in fifty ended in another state."}, "notes": ["A learned potential took the relaxation's first steps, and DFT finished it. No distortion of lower symmetry was looked for, except any that an order of spins or orbitals brings, so the crystal may be unstable against one.", "The values with spin–orbit coupling rest on a further run, with no atom moved. All the others leave it out. In our tests on six compounds, our DFT code and VASP differed by 0.01 eV per atom on average in the coupling's effect on the formation energy.", "The hull is built from a list of measured and predicted phases of these elements, in the same method. Most of those were relaxed by a learned potential and then loosely by DFT, which in a few left the potential's cell as it was.", "In our tests the cohesive energies of 22 transition metals missed by 0.4 eV per atom on average, and a compound carries its elements' errors in proportion.", "The states at the Fermi level are averaged over about 0.1 eV.", "The formation energy is relative to hcp Lu (ferromagnetic in r²SCAN, unlike the real metal; the moments lower that metal by about 25 meV per Lu atom), fcc Pt and diamond Si."], "values": {"formation_energy_eV_per_atom": -1.237, "energy_above_hull_meV_per_atom": 0, "cohesive_energy_eV_per_atom": 6.33, "band_gap_eV": 0.0, "states_at_fermi_level_per_eV_per_atom": 0.34, "unenhanced_sommerfeld_coefficient_mJ_per_K2_per_mol_of_atoms": 0.8, "density_g_per_cm3": 14.63, "volume_Å3_per_atom": 16.83, "magnetic_order": "none", "formation_energy_with_spin_orbit_eV_per_atom": -1.216, "band_gap_with_spin_orbit_eV": 0.0, "states_at_fermi_level_with_spin_orbit_per_eV_per_atom": 0.33, "dimensions_of_bonding": 3, "is_polar": false, "nearest_neighbours_Å": {"Pt–Si": 2.46, "Lu–Si": 2.9}, "neighbours": {"Lu": "3 Si (1 at 2.90, 1 at 2.91 and 1 at 2.94 Å) and 10 Pt (8 at 2.96 to 3.07 and 2 at 3.45 Å)", "Pt": "3 Si (1 at 2.46, 1 at 2.48 and 1 at 2.58 Å), 4 Pt (1 at 2.77, 1 at 2.89 and 2 at 2.96 Å) and 5 Lu (4 at 2.96 to 3.07 and 1 at 3.45 Å)", "Si": "6 Pt (2 at 2.46, 2 at 2.48 and 2 at 2.58 Å) and 3 Lu (1 at 2.90, 1 at 2.91 and 1 at 2.94 Å)"}, "shortest_distances_of_other_pairs_Å": {"Lu–Lu": 3.78, "Si–Si": 3.8}, "lowest_mixture_of_other_formulas": [{"formula": "Lu2Pt3Si2", "space_group": "Pbam", "share_of_atoms": 0.75, "formation_energy_eV_per_atom": -1.292, "structure_is_by_analogy": true}, {"formula": "LuPt5Si", "space_group": "P4/mmm", "share_of_atoms": 0.25, "formation_energy_eV_per_atom": -1.019, "structure_is_by_analogy": true}], "energy_above_that_mixture_meV_per_atom": -13}, "structure": {"cell": {"a": 7.169, "b": 6.93, "c": 5.421}, "sites": [["Lu", "4c", 0.0257, 0.25, 0.1352], ["Pt", "8d", 0.1833, 0.0503, 0.5912], ["Si", "4c", 0.3809, 0.25, 0.866]], "relaxed_in": "r²SCAN", "before_relaxation": {"source": "a calculated one from the Materials Project", "space_group": "Pnma", "cell": {"a": 7.148, "b": 6.924, "c": 5.43}, "sites": [["Lu", "4c", 0.0253, 0.25, 0.1365], ["Pt", "8d", 0.1841, 0.0498, 0.5904], ["Si", "4c", 0.381, 0.25, 0.8657]]}}, "notes_on_the_results": {"notes": ["Another structure of this formula, one built by analogy with a form of ScPt₂Si, in space group Cmcm, lies 3 meV per atom above the crystal, which counts as a tie, and has nearly the same volume.", "The relaxed crystal is itself among the listed phases, one from the Materials Project, and the Materials Project or the COD lists a sample in its space group.", "No lower state came from starting with parallel spins."]}, "run_times": {"relaxation_and_ground_state": ["Our DFT code, r²SCAN single point, 2 runs (16 atoms): 14 s (120 k-points, light settings) and 20 s (48 k-points, spin-polarised) on 4 vCPUs (AMD EPYC).", "Our DFT code, r²SCAN single point, 3 runs (16 atoms): from 10 s (120 k-points, spin-polarised, light settings) to 17 s (350 k-points) on 16 vCPUs (AMD EPYC), summing to 38 s.", "Our DFT code, r²SCAN relaxation (16 atoms, 160 k-points, 5 steps): 20 s on 16 vCPUs (AMD EPYC).", "Our DFT code, r²SCAN single point with band energies (16 atoms, 160 k-points, bands at 170 k-points): 25 s on 16 vCPUs (AMD EPYC).", "Our DFT code, r²SCAN single point with density of states (16 atoms, 72 k-points, 576-point k-mesh for the density of states): 17 s on 16 vCPUs (AMD EPYC).", "Our DFT code, r²SCAN+SOC single point with density of states (16 atoms, 72 k-points, 576-point k-mesh for the density of states): 58 s on 16 vCPUs (AMD EPYC).", "Together these used 44 vCPU-minutes."]}}